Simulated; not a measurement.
{"formula": "La3YO6", "space_group": "R-3", "property": "barrier to an ion's migration", "of": {"ion": "La", "charge": 3, "mechanism": "interstitial", "path": "the easiest that leads in all three directions"}, "method": {"name": "r²SCAN in a supercell, on paths from nudged elastic bands in the learned potential PET-MAD", "program": "The DFT code, with UPET 0.3.1 and ASE 3.30 for the paths", "known_error": "For insulators' own interstitials we have compared only four barriers with measurements, and plain r²SCAN was 0.2 to 0.4 eV too low for F in three fluorites, and 0.06 for Ag in AgBr; the highest of those barriers is about 1.0 eV."}, "notes": ["The barrier is the least energy, above the lowest form of one isolated interstitial, at which the hops that were found join into one network in three directions. The energy to make the interstitial, its binding to other defects, and zero-point motion are left out.", "The potential's own figures and the hops' lengths come from structures that the learned potential PET-MAD relaxed and DFT didn't. The potential was trained on r²SCAN, and has no notion of charge.", "DFT starts each form from the potential's structure, and can relax it into another, so two forms with one energy in DFT may have become the same.", "The limiting hop is that of DFT's path, and needn't be the one that sets the potential's own barrier.", "The search follows a limited number of forms and hops, and can miss a lower path.", "Fixed settings of the search for hops, unless a run says otherwise: BFGS relaxes the defect's forms to 0.015 eV/Å or for 150 steps, whichever comes first. Each hop is first relaxed halfway along, in up to 5 of the roomiest ways past the atoms in between. Only hops that may bear on a barrier, and a few more, get a band, by one of those ways. Another way gets one only if its middle lies below that band's top, so a lower way can be missed. A band starts with 5 to 9 images between its ends, and has springs of 1 eV/Å² and the improved tangent. FIRE moves it to 0.3 eV/Å or for 25 steps, and then, with its top image climbing and looser limits for the others, to 0.04 eV/Å or for 80 steps. A band that passes a resting place is split there. A top image that hasn't settled is then moved on its own, by BFGS. A hop is given up if its ends relax to other places, if over 0.12 eV/Å is left on its top image, or if an atom jumps over 2.2 Å between images. In a larger cell BFGS relaxes each form and saddle to 0.01 eV/Å or for 110 steps, with a saddle kept from moving along its unstable mode, or along its band if none is found. It counts as lost there if its fastest atom's distance to one of its 4 nearest neighbours changes by over 0.3 Å. Any band still running 120 minutes into the search is stopped, and so is any relaxation at 180 minutes.", "Fixed settings of the denser bands in PET-MAD: up to 12 hops that still have no saddle, and may decide the easiest path or the barrier that was asked for, get such bands from two starts, and keep the lower. Those have 7 to 35 images between their ends, whatever number the run has set, and springs of 5 eV/Å². FIRE moves them whole for up to 250 steps, and only then do their top images climb, by BFGS. They are given up 220 minutes into the search, and in this potential the search's other two limits on time are 180 minutes longer than usual.", "Fixed settings of DFT's correction of a hop: it takes up to 10 quasi-Newton steps, which start from the potential's force constants and move no atom over 0.2 Å. They end once the next is predicted to change the energy by under 0.02 eV, or 0.06 after the last that is allowed, and that change is added. A saddle whose first forces reach 0.15 eV/Å (rms) is also tested by a step off it, if any step is left.", "The remaining notes are on the crystal's structure and ground state.", "The gap in r²SCAN is typically 20 to 30% too narrow, by our tests."], "caution": "Some of these results are doubtful; see the notes after them.", "structure": {"cell": {"a": 10.145, "c": 11.787}, "sites": [["La", "18f", 0.0384, 0.2661, 0.2089], ["Y", "3a", 0, 0, 0], ["Y", "3b", 0, 0, 0.5], ["O", "18f", 0.0274, 0.1845, 0.8776], ["O", "18f", 0.0303, 0.2121, 0.4056]], "relaxed_in": "r²SCAN", "starting_structure": "a calculated one from the Alexandria database"}, "values": {"barrier_in_all_three_directions_eV": 1.51, "hops_calculated_in_DFT": [{"between": "form A and form A", "length_Å": 4.26, "direction": "along ⟨1 0 −2⟩", "saddle_above_the_lowest_form_eV": 1.51}, {"between": "form B and form A", "atoms_move_by_Å": [2.9, 2.73], "saddle_above_the_lowest_form_eV": 1.52}, {"between": "form A and form A", "atoms_move_in_step": false, "atoms_move_by_Å": [2.85, 2.27], "saddle_above_the_lowest_form_eV": 1.73}, {"between": "form A and form A", "atoms_move_in_step": false, "atoms_move_by_Å": [3.2, 2.85], "saddle_above_the_lowest_form_eV": 1.78}, {"between": "form B and form A", "length_Å": 5.1, "saddle_above_the_lowest_form_eV": 1.79}, {"between": "form B and form A", "atoms_move_by_Å": [3.2, 2.73], "saddle_above_the_lowest_form_eV": 1.8}, {"between": "form A and form A", "atoms_move_by_Å": [3.2, 3.12], "saddle_above_the_lowest_form_eV": 1.8}], "energy_above_the_lowest_form_eV": {"the form that turned up along a path": 0.0, "form B": 0.0, "form A": 0.18}, "neighbours_of_the_moving_ion": {"at_the_limiting_saddle": "4 O at 2.22 to 2.38 Å, 2 more O at 2.95 to 3.15 Å and 1 Y at 3.28 Å", "nearest_other_atom_there": "La at 3.16 Å", "nearest_O_there_had_they_not_moved": "1.92 to 2.54 Å"}, "by_the_learned_potential_alone": {"barrier_in_all_three_directions_without_size_correction_eV": 1.59, "energies_along_the_limiting_hop_without_size_correction_eV": [0.23, 0.61, 0.94, 0.7, 0.56, 0.66, 0.75, 0.5, 0.26, 0.39, 0.55, 1.08, 1.6, 0.85, 0.23], "limiting_hop_bows_by_Å": 1.3}}, "ground_state": {"method": "r²SCAN", "program": "dft", "energy_above_hull_meV_per_atom": 4, "magnetic_order": "none"}, "notes_on_the_results": {"notes": ["The supercell has 60 atoms and repeats every 10.1 Å, with the crystal's lattice held. The interstitial is made by adding La³⁺, against a uniform background charge, so no polaron goes with it. A real interstitial may take a lower charge than that.", "As the potential relaxes it in this supercell, without DFT, the interstitial can rest in several forms. The lowest turned up only along one of the paths, and is at (0.00, 0.00, 0.32), with 6 O at 2.33 to 2.55 Å, 2 Y at 3.04 to 3.55 Å and 3 La at 3.22 Å. Form A, which is 0.18 eV higher, is at (0.05, 0.44, 0.33), with 6 O at 2.37 to 2.54 Å, 1 more O at 3.25 Å, 2 Y at 3.43 Å and 5 La at 3.09 to 3.40 Å. Form B, which is 0.23 eV higher, is at (0.00, 0.00, 0.30), with 6 O at 2.36 to 2.50 Å, 2 Y at 2.98 to 3.44 Å and 3 La at 3.08 Å.", "The path also needs 1 other kind of hop, with a lower saddle, which this calculation left to the potential.", "The barrier isn't corrected for the strain between the defect and its periodic copies, which is often worth 0.1 eV. The potential's correction, from a cell of 180 atoms (15.6 Å), wasn't applied, since the potential misses r²SCAN's energy for a form or saddle here by over 0.2 eV. With the larger cell's energies, the potential's own barrier would go from 1.59 to 1.28 eV. No elastic band was run there, and its forms and saddles were only relaxed again, so one of them may have turned into another. By a sum over point charges, the charge's interaction with its copies makes the barrier too high by about 0.6 eV divided by the static permittivity, which wasn't calculated.", "In the potential, and before any correction for the cell's size, the limiting hop has a resting place on the way, 1.34 eV below the saddle.", "On the potential's interstitial and saddle, r²SCAN found forces of 0.73 eV/Å (rms). Relaxing them in r²SCAN moved atoms by up to 0.32 Å. That took 4 steps for the interstitial and 2 steps for the saddle.", "Of 32 candidate hops, the potential has a finished band for 28. The search dropped 1 of the 32 beforehand, for lying over about 5 eV halfway or for sliding to another resting place. With no correction for the cell's size, it has the limiting hop's top at 1.60 eV. The lowest hops that this calculation left to the potential are one from form B to form A, in which 2 atoms move together, by 2.74 and 2.27 Å, with its top at 0.94 eV; one from form B to form A, of 2.70 Å, at 1.67 eV; one from form A to form A, of 3.44 Å, at 1.80 eV. Those with no finished band include one from form A to form A, in which 2 atoms move, by 3.12 and 2.85 Å, whose roughly relaxed middle lies at 3.09 eV.", "The easiest path, which crosses the crystal in the ab plane, takes 1.29 eV, by a calculation that rests partly on structures which only the potential relaxed.", "In the supercell the potential has 1.43 eV for the saddle that limits its own easiest path, and on the same structures, with no atom moved, a second potential, PET-OMat, has 1.39 eV.", "The remaining notes are on the crystal's structure and ground state.", "Learned potentials relaxed some other structures of this formula and put them higher, and DFT didn't calculate them, so one may still be lower."]}, "run_times": {"this_property": ["The learned potential PET-MAD, relaxations and nudged elastic bands for an interstitial's hops, then single points of the smaller cell in PET-OMat (61 atoms, at least 28 paths, minima and saddles relaxed again with 181 atoms): 4.0 h on 16 vCPUs (AMD EPYC).", "The learned potential PET-MAD, finite-difference Hessian to precondition DFT's steps, 10 runs (61 atoms): 38 to 73 s each on 4 vCPUs (AMD EPYC), summing to 9.1 min.", "r²SCAN single point, 45 runs (61 atoms, 1 k-point, charged cell): 16 to 27 s each on 4 vCPUs (AMD EPYC), summing to 15 min.", "Together these used 65 vCPU-hours."]}}